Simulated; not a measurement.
{"formula": "CrCu5Ga2", "space_group": "P4/mmm", "property": "magnetic ground state among collinear orders", "method": {"name": "r²SCAN", "program": "dft", "known_error": "On metals of V to Ni other than oxides and halides in our tests, it told rightly whether a magnet has a net moment or is an antiferromagnet in 82 of 96, made strong magnets' net moments 14% too large on average, and gave moments to 13 of 22 that have no magnetic order. Its competing phases and elements may have used any of our builds. Put on one zero, their energies agreed within 0.13 meV per atom in nine of ten, but about one magnetic run in fifty ended in another state."}, "notes": ["The moments are spins alone, and a site's is that within a sphere whose radius is about 0.4 of its atom's shortest bond.", "A label such as Cu2 counts that element's sites, in the structure's order.", "r²SCAN puts the magnetic metals Cr, Fe and Co too low in energy beside many of their compounds, so one that has been made can seem unstable, most of all where that element is among its competing phases.", "Plain r²SCAN's moments in the antiferromagnetic metals that we tested were about right where the measured ones are large, but 1 to 2 μB too high where those are about 2 μB or less. Plain r²SCAN also gives moments, small or large, to many metals that have no magnetic order."], "caution": "Some of these results are doubtful; see the notes after them.", "values": {"magnetic_order": "antiferromagnetic", "kind_of_order_is_decided_in_this_method": true, "net_moment_μB_per_formula_unit": 0.0, "site_moments_μB": {"Cr": [3.33, -3.33], "Cu2": [0.06, -0.06, 0.0]}, "list_of_orders": [{"order": "the ground state's order (spins opposed in half of the Cr–Cr pairs at 3.85 Å and none at 6.84 Å)", "energy_meV_per_magnetic_atom": -151}, {"order": "spins opposed in half of the Cr–Cr pairs at 3.85 Å and all at 6.84 Å", "energy_meV_per_magnetic_atom": -133}, {"order": "spins opposed in none of the Cr–Cr pairs at 3.85 Å and all at 6.84 Å", "energy_meV_per_magnetic_atom": -43}, {"order": "spins opposed in all of the Cr–Cr pairs at 3.85 Å and all at 6.84 Å", "energy_meV_per_magnetic_atom": -0.9}, {"order": "parallel spins", "energy_meV_per_magnetic_atom": 0}]}, "structure": {"cell": {"a": 3.865, "c": 6.772}, "sites": [["Cr", "1a", 0, 0, 0], ["Cu", "1d", 0.5, 0.5, 0.5], ["Cu", "4i", 0, 0.5, 0.2606], ["Ga", "1b", 0, 0, 0.5], ["Ga", "1c", 0.5, 0.5, 0]], "relaxed_in": "r²SCAN", "starting_structure": "a calculated one from the Open Quantum Materials Database"}, "ground_state": {"method": "r²SCAN", "program": "dft", "energy_above_hull_meV_per_atom": 56}, "notes_on_the_results": {"notes": ["By their coarse meshes of k-points, the list's energies can be several meV off.", "The crystal's relaxation moved far from the starting structure.", "Spins are opposed in half of the Cr–Cr pairs at 3.87 Å and in all at 5.47 Å. The spins form alternating (100) layers, 3.9 Å apart.", "This is the lowest state found from 17 collinear starts. The list's distances and energies, per Cr, are from rougher runs with fewer k-points, on one structure close to the final one. With the two compared states relaxed and with the full k-points, this state lies 126 meV per Cr below parallel spins. The list leaves out further states, from +54 up.", "In its magnetic order, a distortion shifts atoms by up to 0.01 Å, which is averaged out in the structure that is given."]}}